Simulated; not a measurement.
{"formula": "NaCdSbS3", "space_group": "C2/c", "property": "relaxed structure and formation energy", "method": {"name": "r²SCAN", "program": "dft", "known_error": "On compounds other than oxides and halides in our tests, it missed measured formation enthalpies by 0.06 eV per atom and volumes by 1.6% on average. Its competing phases and elements may have used one too. Put on one zero, their energies agreed within 0.13 meV per atom in nine of ten, but about one magnetic run in fifty ended in another state."}, "notes": ["A learned potential took the relaxation's first steps, and DFT finished it. No distortion of lower symmetry was looked for, except any that an order of spins or orbitals brings, so the crystal may be unstable against one.", "The values with spin–orbit coupling rest on a further run, with no atom moved. All the others leave it out.", "The hull is built from a list of measured and predicted phases of these elements, in the same method. Most of those were relaxed by a learned potential and then loosely by DFT, which in a few left the potential's cell as it was.", "A label such as Cd1 counts that element's sites, in the structure's order.", "The formation energy is relative to bcc Na, hcp Cd, rhombohedral Sb and orthorhombic S₈.", "Our list of phases has no other structure of this formula, so none was compared.", "The gap in r²SCAN is typically 20 to 30% too narrow, by our tests."], "values": {"formation_energy_eV_per_atom": -0.798, "energy_above_hull_meV_per_atom": 10, "cohesive_energy_eV_per_atom": 3.06, "band_gap_eV": 1.92, "gap_is_direct": false, "least_direct_gap_eV": 2.17, "density_g_per_cm3": 4.15, "volume_Å3_per_atom": 23.58, "magnetic_order": "none", "formation_energy_with_spin_orbit_eV_per_atom": -0.793, "band_gap_with_spin_orbit_eV": 1.92, "least_direct_gap_with_spin_orbit_eV": 2.11, "dimensions_of_bonding": 3, "is_polar": false, "nearest_neighbours_Å": {"Sb–S": 2.45, "Cd–S": 2.57, "Na–S": 2.89}, "neighbours": {"Na": "6 S at 2.89 to 3.01 Å [NaS₆ octahedron, angles 77 to 108°]", "Cd1 and Cd2": "6 S (4 at 2.57 to 2.68 and 2 at 3.17 to 3.18 Å) [CdS₆ octahedron, uneven bonds, angles 77 to 102°]", "Sb": "6 S (3 at 2.45 to 2.48 and 3 at 3.29 to 3.40 Å) [SbS₃ trigonal pyramid]", "S1": "2 Sb at 2.45 and 3.29 Å, 1 Cd at 2.57 Å and 2 Na at 2.92 and 2.99 Å", "S2": "1 Sb at 2.45 Å, 1 Cd at 2.60 Å and 3 Na (1 at 2.89, 1 at 2.99 and 1 at 3.01 Å)", "S3": "1 Sb at 2.48 Å, 4 Cd (2 at 2.67 to 2.68 and 2 at 3.17 to 3.18 Å) and 1 Na at 2.99 Å"}, "shortest_distances_of_other_pairs_Å": {"Na–Na": 3.74, "Cd–Sb": 3.88, "Na–Sb": 3.93, "Na–Cd": 3.96}, "lowest_mixture_of_other_formulas": [{"formula": "NaSbS2", "space_group": "C2/c", "share_of_atoms": 0.667, "formation_energy_eV_per_atom": -0.808, "structure_is_from": "the Materials Project"}, {"formula": "CdS", "space_group": "P6_3mc", "share_of_atoms": 0.333, "formation_energy_eV_per_atom": -0.81, "structure_is_from": "the Materials Project"}], "energy_above_that_mixture_meV_per_atom": 10}, "measured": ["Measured on NaCdSbS3 (monoclinic): density 4.23 g/cm³ (X-ray density from unit cell).", "Measured on NaCdSbS3 (monoclinic): density 4.23 g/cm³ (X-ray density)."], "structure": {"cell": {"a": 8.21, "b": 8.263, "c": 17.132, "beta": 103.1}, "sites": [["Na", "8f", 0.1621, 0.1498, 0.0792], ["Cd", "4e", 0, 0.3789, 0.25], ["Cd", "4e", 0, 0.8721, 0.25], ["Sb", "8f", 0.1791, 0.3761, 0.5949], ["S", "8f", 0.0492, 0.4354, 0.4009], ["S", "8f", 0.0974, 0.0743, 0.9032], ["S", "8f", 0.2493, 0.3317, 0.742]], "relaxed_in": "r²SCAN", "before_relaxation": {"source": "a calculated one from the Materials Project", "space_group": "C2/c", "cell": {"a": 8.236, "b": 8.319, "c": 17.278, "beta": 103.11}, "sites": [["Na", "8f", 0.1613, 0.1506, 0.0786], ["Cd", "4e", 0, 0.3854, 0.25], ["Cd", "4e", 0, 0.8806, 0.25], ["Sb", "8f", 0.177, 0.3747, 0.5936], ["S", "8f", 0.0508, 0.434, 0.4017], ["S", "8f", 0.098, 0.0743, 0.903], ["S", "8f", 0.2475, 0.3301, 0.7402]]}}, "notes_on_the_results": {"notes": ["Through its 6 S, Na shares edges with 2 Na, 4 Cd and 6 Sb, and corners with 4 Na (Na–S–Na 160 to 165°), 1 Cd and 1 Sb. Through its 6 S, Cd1 shares edges with 4 Na, 4 Cd and 4 Sb, and corners with 4 Cd (Cd–S–Cd 170°) and 2 Sb. Through its 6 S, Cd2 shares edges with 4 Na, 4 Cd and 4 Sb, and corners with 2 Na and 4 Cd (Cd–S–Cd 167°). Through its 6 S, Sb shares edges with 6 Na, 4 Cd and 2 Sb, and corners with 1 Na, 1 Cd and 4 Sb (Sb–S–Sb 170 to 174°).", "The relaxed crystal is itself among the listed phases, one from the Materials Project, and the Materials Project or the COD lists a sample in its space group.", "No moments survive from a start with parallel spins.", "The band gap is indirect, from a point near k = (0, 0.9, 0) to Γ. The least direct gap lies at a point near k = (0.97, 0, −0.76). Here k is in the reciprocal axes of the conventional cell."]}, "run_times": {"relaxation_and_ground_state": ["r²SCAN single point, 2 runs (24 atoms): 10 s (18 k-points, spin-polarised) and 17 s (75 k-points) on 16 vCPUs (AMD EPYC).", "r²SCAN single point (24 atoms, 15 k-points): 17 s on 4 vCPUs (AMD EPYC).", "r²SCAN relaxation (24 atoms, 18 k-points, 6 steps): 15 s on 16 vCPUs (AMD EPYC).", "r²SCAN single point with band energies, 6 runs (24 atoms, 18 k-points): from 10 s (bands at 10 k-points) to 28 s (bands at 51 k-points) on 16 vCPUs (AMD EPYC), summing to 87 s.", "r²SCAN+SOC single point with band energies (24 atoms, 15 k-points, bands at 14 k-points): 32 s on 16 vCPUs (AMD EPYC).", "Together these used 44 vCPU-minutes."]}}